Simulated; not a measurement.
{"formula": "Sb2(SO4)3", "space_group": "P2_1/c", "property": "point defect", "of": {"defect": "C on O's site", "site": ["O", "4e", 0.1551, 0.5606, 0.3989]}, "method": {"name": "HSE06 supercell at one k-point, with the atoms held where r²SCAN left them after a search in PBEsol, and corrected for its size", "program": "VASP 6.6.1, with our DFT code for the band gap and the permittivities, and pydefect 0.10.1 for the correction"}, "notes": ["Only the nearest neighbours are listed, so longer bonds may be left out.", "The remaining notes are on the crystal's structure and ground state.", "The gap in r²SCAN is typically 20 to 30% too narrow, by our tests.", "With spin–orbit coupling a gap in r²SCAN is usually too narrow, so it needn't be nearer the real one than the gap without."], "caution": "Some of these results are doubtful; see the notes after them.", "values": {"host_band_gap_eV": 5.58, "stable_charges": [2, 0, -2], "transition_levels": [{"charges": "+2/0", "above_valence_band_eV": 2.56, "below_conduction_band_eV": 3.02}, {"charges": "0/-2", "above_valence_band_eV": 2.88, "below_conduction_band_eV": 2.7}]}, "structure": {"cell": {"a": 13.169, "b": 4.822, "c": 17.804, "beta": 126.43}, "sites": [["Sb", "4e", 0.1223, 0.1969, 0.4429], ["Sb", "4e", 0.3487, 0.0552, 0.7793], ["S", "4e", 0.1625, 0.6297, 0.6091], ["S", "4e", 0.1779, 0.6759, 0.3306], ["S", "4e", 0.4419, 0.0574, 0.6123], ["O", "4e", 0.0524, 0.5058, 0.5981], ["O", "4e", 0.0948, 0.5537, 0.2387], ["O", "4e", 0.1551, 0.5606, 0.3989], ["O", "4e", 0.1361, 0.5912, 0.0705], ["O", "4e", 0.1702, 0.5248, 0.8338], ["O", "4e", 0.2072, 0.057, 0.0666], ["O", "4e", 0.2712, 0.641, 0.7112], ["O", "4e", 0.3128, 0.5882, 0.3714], ["O", "4e", 0.3184, 0.0663, 0.5193], ["O", "4e", 0.4339, 0.5474, 0.1851], ["O", "4e", 0.4701, 0.1115, 0.3938], ["O", "4e", 0.4849, 0.1422, 0.1313]], "relaxed_in": "r²SCAN", "starting_structure": "a calculated one from the Open Quantum Materials Database"}, "ground_state": {"method": "r²SCAN", "program": "our DFT code", "energy_above_hull_meV_per_atom": 0, "magnetic_order": "none"}, "notes_on_the_results": {"notes": ["Charges from +2 to −2 were calculated, in a supercell of 136 atoms whose images lie 9.6 Å apart. There, at one mean-value k-point, away from Γ, VASP relaxed 19 defect structures with PBEsol, and then, with r²SCAN, the best at each charge that the defect held. A relaxation stops, often at its first step in the second functional, once it is predicted to gain under 4 meV more in the first or 8 meV in the second, and that gain is counted. One that runs out of steps may have up to 50 meV left. The size correction (after Kumagai and Oba) uses a static permittivity of 17 to 26 by axis. Of three sites it is on the one that is lowest at a charge of −2, by 0.52 and 0.61 eV in PBEsol. Its other charges were started only there, and on another site its levels may differ. Of the twelve sites that O has, only three were calculated.", "VASP then ran HSE06 on five of the defect's structures and on the perfect cell, with the atoms held. Those are the states that were stable in r²SCAN or might become so, and the hybrid hasn't tested any other charge. The valence-band top is the perfect cell's highest level, moved by r²SCAN's step from its k-point to the true top, and the gap of 5.6 eV is HSE06's by our DFT code. These values leave out spin–orbit coupling, which narrows the ground state's gap by 0.11 eV.", "As the Fermi level rises through the gap, the defect's charge goes from +2 to 0, then −2. (+2/0) lies 2.56 eV above the valence-band top and 3.02 eV below the conduction-band bottom. It takes more than one electron at once (negative U), and there the charge +1 lies 0.10 eV higher. (0/−2) lies 2.88 eV above the valence-band top and 2.70 eV below the conduction-band bottom. It takes more than one electron at once (negative U), and there the charge −1 lies 0.36 eV higher.", "Counting from the valence-band top, the study from r²SCAN's energies, in the same gap, has (+2/0) at 2.52 eV; (0/−2) at 2.92 eV.", "At a charge of −2, it has 1 S at 1.62 Å and 2 Sb at 2.08 to 2.13 Å, where O had 1 S at 1.52 Å and 1 Sb at 2.07 Å, and one Sb atom has moved 1.0 Å towards the defect's site. At a charge of 0, it has 1 O at 1.19 Å, where O had 1 S at 1.52 Å and 1 Sb at 2.07 Å (of which 1 Sb is now 2.28 Å away and 1 S is now 2.01 Å away), and lies 0.6 Å off the site, and one S atom has moved 1.3 Å off its site. At a charge of +2, it has 1 O at 1.13 Å, where O had 1 S at 1.52 Å and 1 Sb at 2.07 Å (of which 1 Sb is now 2.56 Å away and 1 S is now 3.18 Å away), and lies 0.9 Å off the site, and one S atom has moved 2.0 Å away from the defect's site.", "At a charge of +2, HSE06 leaves a force of 1.1 eV/Å, net of any in the perfect cell, on an atom, so that state might gain up to some tenths of an eV by relaxing.", "HSE06 often makes so wide a gap too narrow, by a few tenths of an eV or, in the widest, by over 2 eV, so levels may lie further from one edge or both than is given, and one just inside the true gap may be missed.", "The remaining notes are on the crystal's structure and ground state.", "The ground state's band edges weren't searched for again with spin–orbit coupling, so its gap with that may be too wide."], "on_the_method": {"known_error": "Only two deep acceptors' levels were checked, which were 0.06 and 0.13 eV deeper than measured."}}, "run_times": {"this_property": ["Our DFT code, r²SCAN single point (68 atoms, 12 k-points): 13 s on 16 vCPUs (AMD EPYC).", "Our DFT code, HSE06 single point with band energies (68 atoms, 8 k-points, bands at 1 k-point): 5.2 min on 32 vCPUs (AMD EPYC).", "Our DFT code, r²SCAN single point with band energies (68 atoms, 30 k-points, bands at 4 k-points): 21 s on 16 vCPUs (AMD EPYC).", "Our DFT code, r²SCAN DFPT Γ-point phonons, permittivity and Born charges with their ground state (68 atoms, 12 k-points, further k-points of its own for the field's response): 7.2 min on 16 vCPUs (AMD EPYC).", "pydefect, finite-size charge corrections, 23 runs: 2 to 4 s each on 4 vCPUs, summing to 57 s.", "Its runs, timed or not, include those on the perfect crystal, and the semilocal search for the defect's structures."]}}